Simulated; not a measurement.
{"material": "amorphous La₅₅Al₄₀Ta₅ oxide", "nominal_atomic_percent": {"Al": 15.69, "La": 21.57, "O": 60.78, "Ta": 1.96}, "how_its_cells_were_made": "The learned potential PET-MAD-S 1.6 cooled 6 melts of about 102 atoms (starting temperature 3500 to 4300 K) at 77 to 94 K/ps, with its pressure corrected to DFT's, to 45% of their starting temperature, and then to 300 K in a few ps. VASP, in r²SCAN+rVV10 without spin, then relaxed each glass's atoms and volume at 0 K. Springs kept the hot anions from pairing. So fast a quench leaves more disorder than a real glass has, and the composition may really crystallise or unmix.", "cell": "Number 2 of 6. One cell's values scatter about the glass's.", "atoms_in_the_cell": {"Al": 16, "La": 22, "O": 62, "Ta": 2}, "structure": {"method": "A learned potential's quench, last relaxed in r²SCAN+rVV10 by our DFT code.", "cubic_cell_side_angstrom": 11.512, "positions_angstrom": {"Al": [[3.04, 0.72, 2.97], [0.6, 11.23, 9.28], [6.44, 2.55, 8.53], [5.51, 9.15, 9.18], [11.16, 6.52, 5.6], [2.34, 4.6, 10.19], [4.32, 0.4, 8.45], [5.69, 5.14, 6.4], [8.51, 2.16, 5.44], [8.46, 5.37, 5.72], [2.85, 9.48, 7.39], [6.25, 1.59, 3.1], [2.88, 1.29, 11.07], [10.02, 9.62, 5.67], [4.05, 6.72, 8.43], [1.37, 4.4, 7.06]], "La": [[8.93, 11.24, 8.89], [3.06, 6.09, 4.95], [6.1, 6.4, 3.03], [4.42, 2.36, 5.77], [0.85, 7.27, 9.47], [3.6, 7.99, 0.69], [7.05, 10.79, 6.18], [6.97, 9.75, 0.93], [9.37, 7.8, 2.96], [9.4, 0.19, 3.01], [4.0, 3.58, 1.75], [8.25, 7.5, 8.14], [1.09, 9.64, 3.83], [9.93, 3.27, 8.21], [0.01, 2.08, 0.46], [11.31, 9.83, 0.51], [6.02, 5.38, 10.58], [7.32, 1.88, 0.03], [0.96, 0.86, 6.5], [0.85, 6.05, 1.92], [9.07, 4.02, 2.45], [0.67, 3.28, 4.15]], "O": [[3.11, 10.49, 2.94], [2.54, 3.79, 5.9], [1.39, 0.39, 10.7], [1.97, 1.23, 4.28], [10.04, 5.99, 1.22], [11.13, 10.91, 5.19], [9.3, 9.44, 7.22], [11.5, 0.1, 1.99], [2.84, 9.34, 5.61], [7.04, 9.63, 8.48], [8.78, 0.86, 6.56], [4.36, 10.12, 8.15], [3.71, 5.68, 9.79], [1.33, 4.59, 8.77], [5.18, 8.78, 2.38], [9.71, 2.35, 4.13], [11.17, 1.09, 8.6], [0.1, 3.22, 6.59], [9.35, 1.97, 1.18], [2.81, 7.93, 8.22], [9.24, 9.77, 1.65], [2.74, 7.8, 3.2], [1.09, 6.08, 6.49], [9.77, 6.16, 6.6], [7.84, 11.27, 10.86], [4.75, 5.79, 1.14], [3.16, 1.09, 7.31], [6.98, 1.61, 4.7], [5.15, 4.69, 4.75], [8.26, 5.71, 4.0], [5.63, 7.38, 8.87], [6.98, 0.35, 2.11], [8.54, 3.71, 6.23], [1.63, 8.51, 11.2], [7.95, 4.62, 0.37], [10.86, 10.14, 9.79], [1.49, 5.74, 11.24], [0.04, 8.27, 2.28], [4.22, 5.86, 6.98], [10.45, 4.01, 10.49], [10.09, 7.1, 10.06], [7.5, 7.49, 1.64], [11.48, 3.69, 1.99], [11.25, 5.61, 4.09], [4.5, 1.64, 3.4], [8.14, 5.5, 9.45], [5.29, 10.58, 4.77], [4.19, 0.7, 10.15], [5.84, 1.03, 7.79], [5.85, 3.2, 10.09], [8.65, 9.78, 4.54], [5.19, 9.09, 10.91], [5.02, 7.63, 4.79], [10.97, 8.21, 5.14], [7.1, 6.15, 6.5], [5.87, 3.64, 7.28], [2.48, 4.59, 3.07], [2.84, 1.38, 1.35], [1.49, 10.45, 7.97], [6.41, 3.06, 2.11], [2.62, 3.08, 11.0], [8.1, 2.15, 9.08]], "Ta": [[9.43, 5.48, 10.95], [4.29, 9.2, 4.03]]}}, "density": {"method": "The volume that VASP's r²SCAN+rVV10 gave after the learned potential's quench.", "known_error": "It was 4% from the measured density (root mean square) in 45 oxide glasses and dense films.", "g_per_cm3": 5.27}, "thermal_conductivity": {"method": "Calculated by the harmonic theory of Allen and Feldman, in r²SCAN+rVV10 without spin, by our plane-wave PAW DFT code. That relaxed the cell's atoms again at its volume, to 0.003 eV/Å, and found its force constants by perturbation theory, at 500 eV and Γ. They were interpolated to 4×4×4 wavevectors, with the long-ranged forces of the Born charges. A mode's diffusivity sums its couplings to the others by the heat flux, and we gave that sum's delta function a Gaussian's standard deviation of 1 meV, which is four spacings of the lower half of the modes. The modes have Bose–Einstein statistics, and the structure is frozen at every temperature. Anharmonicity, the long free paths of sound waves, any electrons' heat and a film's interfaces are left out.", "known_error": "It usually reads low, and it failed its check on films. For about 55 bulk oxide glasses at room temperature, it gave a median 0.8 of the measured value, and 0.65 to 1.1 for eight in ten. About a quarter of those were measured as diffusivities, which we multiplied by our own heat capacities. For 19 oxide and nitride films the median was 0.8 too, but that range was 0.5 to 1.6, and it predicted the changes between one laboratory's films no better than assuming none. In–Zn and In–Ga–Zn oxides read 0.45 to 0.75, and no oxide of Hf or Zr could be checked. Other temperatures are nearly unchecked, and the cold values can be much lower still, as Si₃N₄'s was at 100 K.", "at_300_k_w_per_m_k": 0.749, "along_x_y_and_z_at_300_k_w_per_m_k": [0.741, 0.768, 0.739], "by_temperature_w_per_m_k": {"100 K": 0.393, "150 K": 0.534, "200 K": 0.633, "250 K": 0.702, "300 K": 0.749, "400 K": 0.808, "500 K": 0.841, "600 K": 0.86}}, "dielectric_response": {"method": "Perturbation theory in r²SCAN+rVV10 by our DFT code, on a shifted 2×2×2 mesh, with the ions' part from the harmonic modes at Γ. One soft mode can dominate that part in a cell.", "known_error": "These weren't themselves checked against measurements. In 356 oxide cells both constants were a median 2% above those of a method in VASP, whose static constant erred by about 25% against measured oxides. That one was 1.6 to 1.8 times too high for five of nine films with much La or Zr, and only 0.4 to 0.6 of the four highest measured constants, those of Nb₂O₅, SrTa₂O₆, LaLuO₃ and a bismuth borate.", "electronic_dielectric_constant": 3.63, "static_dielectric_constant": 19.8, "mean_born_charges_e": {"Al": 2.68, "La": 3.98, "O": -2.27, "Ta": 5.11}}, "run_times": ["r²SCAN+rVV10 relaxation, perturbation theory with a field and Allen–Feldman sums in our DFT code (102 atoms): 767 s on 16 vCPUs (AMD EPYC)."]}